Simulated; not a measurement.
{"formula": "AlP", "space_group": "F-43m", "property": "vacancy", "of": {"defect": "P vacancy", "charge": 0}, "method": {"name": "r²SCAN supercell, relaxed in a fixed cell", "program": "dft", "known_error": "In 25 pure metals the vacancy's energy was 0.3 eV from the measured one on average and up to 1.1 eV off, and five vacancies other than O's in compounds with a gap were 0.2 to 1.1 eV too low; no alloy or metallic compound was checked, and of magnetic compounds only two oxides, whose O vacancies were 0.3 and 0.9 eV too high."}, "notes": ["It is in a supercell of 64 atoms that repeats every 11.0 Å.", "In the compound the chemical potential of P is at most its element's, and wherever it is lower, the vacancy costs less by as much.", "Only the neutral defect was calculated, though in a crystal with a gap a charged one may cost less.", "The remaining notes are on the crystal's structure and ground state.", "The gap in r²SCAN is typically 20 to 30% too narrow, by our tests."], "structure": {"cell": {"a": 5.479}, "sites": [["Al", "4a", 0, 0, 0], ["P", "4c", 0.25, 0.25, 0.25]], "relaxed_in": "r²SCAN", "starting_structure": "a measured one from the Crystallography Open Database"}, "values": {"formation_energy_with_its_atom_put_in_its_element_eV": 4.95, "the_same_with_no_atom_moved_eV": 5.08, "element_as": "black P (space group Cmce; measured enthalpies start from red P or else from white P, which lies higher)", "change_of_net_moment_muB": 1.0}, "ground_state": {"method": "r²SCAN", "program": "dft", "energy_above_hull_meV_per_atom": 0, "magnetic_order": "none"}, "notes_on_the_results": {"notes": ["Relaxing moves the nearest atoms: 4 Al by 0.16 Å inwards on average.", "The crystal's gap in r²SCAN is 1.93 eV, and the vacancy leaves 1.0 electrons in levels about 0.2 eV under the conduction band. In so small a cell, the vacancy's energy can lie 0.5 eV from a lone one's.", "A learned potential (PET-OMat) gave DFT its first guess, and found no other low minimum by pushing the atoms around this vacancy."]}, "run_times": {"this_property": ["The learned potential PET-OMat, relaxations of a supercell with a vacancy (63 atoms, 1 defect position): 28 s on 16 vCPUs (Intel Xeon).", "r²SCAN relaxation in a fixed cell, 3 runs (4 k-points): from 24 s (64 atoms, 3 steps) to 57 s (63 atoms, spin-polarised, 2 steps) on 16 vCPUs, summing to 2.2 min.", "r²SCAN single point, 5 runs: from 1 s (2 atoms, 128 k-points) to 2.4 min (63 atoms, 4 k-points, spin-polarised) on 4 vCPUs, summing to 4.4 min.", "r²SCAN single point (63 atoms, 3×3×3 k-mesh, spin-polarised): 47 s on 16 vCPUs (Intel Xeon).", "Together these used 72 vCPU-minutes.", "Its runs, timed or not, include those on the perfect crystal, but not any shared ones behind its element's energy."]}}